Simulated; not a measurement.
{"formula": "CaHf2Ir2", "space_group": "I4/mmm", "property": "relaxed structure and formation energy", "method": {"name": "r²SCAN", "program": "dft", "known_error": "On alloys and other crystals with few anions or none in our tests, it missed measured formation enthalpies by 0.05 eV per atom and volumes by 1.5% on average. Its competing phases and elements may have used any of our builds. Put on one zero, their energies agreed within 0.13 meV per atom in nine of ten, but about one magnetic run in fifty ended in another state."}, "notes": ["A learned potential took the relaxation's first steps, and DFT finished it. No distortion of lower symmetry was looked for, except any that an order of spins or orbitals brings, so the crystal may be unstable against one.", "The values with spin–orbit coupling rest on a further run, with no atom moved. All the others leave it out.", "The hull is built from a list of measured and predicted phases of these elements, in the same method. Most of those were relaxed by a learned potential and then loosely by DFT, which in a few left the potential's cell as it was.", "In our tests the cohesive energies of 22 transition metals missed by 0.4 eV per atom on average, and a compound carries its elements' errors in proportion.", "The states at the Fermi level are averaged over about 0.1 eV.", "The formation energy is relative to fcc Ca, hcp Hf and fcc Ir.", "Our list of phases has no other structure of this formula, so none was compared."], "structure": {"cell": {"a": 4.44, "c": 11.129}, "sites": [["Ca", "2a", 0, 0, 0], ["Hf", "4d", 0, 0.5, 0.25], ["Ir", "4e", 0, 0, 0.3837]], "relaxed_in": "r²SCAN", "before_relaxation": {"source": "a calculated one from the Open Quantum Materials Database", "space_group": "I4/mmm", "cell": {"a": 4.451, "c": 11.189}, "sites": [["Ca", "2a", 0, 0, 0], ["Hf", "4d", 0, 0.5, 0.25], ["Ir", "4e", 0, 0, 0.383]]}}, "values": {"formation_energy_eV_per_atom": -0.833, "energy_above_hull_meV_per_atom": 9, "cohesive_energy_eV_per_atom": 6.64, "band_gap_eV": 0.0, "states_at_fermi_level_per_eV_per_atom": 0.66, "unenhanced_sommerfeld_coefficient_mJ_per_K2_per_mol_of_atoms": 1.56, "density_g_per_cm3": 11.83, "volume_Å3_per_atom": 21.94, "magnetic_order": "none", "formation_energy_with_spin_orbit_eV_per_atom": -0.836, "band_gap_with_spin_orbit_eV": 0.0, "states_at_fermi_level_with_spin_orbit_per_eV_per_atom": 0.59, "dimensions_of_bonding": 3, "is_polar": false, "nearest_neighbours_Å": {"Ir–Ir": 2.59, "Hf–Ir": 2.67, "Ca–Ir": 3.4}, "neighbours": {"Ca": "8 Ir at 3.40 Å and 8 Hf at 3.56 Å", "Hf": "4 Ir at 2.67 Å, 4 Hf at 3.14 Å and 4 Ca at 3.56 Å [distorted cuboctahedron]", "Ir": "1 Ir at 2.59 Å, 4 Hf at 2.67 Å and 4 Ca at 3.40 Å"}, "lowest_mixture_of_other_formulas": [{"formula": "HfIr", "space_group": "Cmcm", "share_of_atoms": 0.8, "formation_energy_eV_per_atom": -1.053, "structure_is_by_analogy": true}, {"formula": "Ca", "share_of_atoms": 0.2}], "energy_above_that_mixture_meV_per_atom": 9}, "notes_on_the_results": {"notes": ["The relaxed crystal is itself among the listed phases, one from OQMD.", "No lower state came from starting with parallel or opposed spins."]}, "run_times": {"relaxation_and_ground_state": ["The learned potential PET-MAD, first guess at the structure, which DFT may not use (5 atoms): 10 s on 4 vCPUs (AMD EPYC).", "r²SCAN single point, 16 runs: from 10 s (5 atoms, 288 k-points, light settings) to 44 s (10 atoms, 144 k-points, spin-polarised, light settings) on 4 vCPUs (Intel Xeon), summing to 6.6 min.", "r²SCAN relaxation (5 atoms, 400 k-points, 5 steps): 19 s on 4 vCPUs (Intel Xeon).", "r²SCAN relaxation (5 atoms, 864 k-points, 4 steps): 12 s on 16 vCPUs (Intel Xeon).", "r²SCAN single point with band energies (5 atoms, 400 k-points, bands at 184 k-points): 23 s on 4 vCPUs (Intel Xeon).", "r²SCAN single point with density of states (5 atoms, 243 k-points, 1,944-point k-mesh for the density of states): 19 s on 4 vCPUs (Intel Xeon).", "r²SCAN+SOC single point with density of states (5 atoms, 243 k-points, 1,944-point k-mesh for the density of states): 17 s on 16 vCPUs (Intel Xeon).", "Together these used 39 vCPU-minutes."]}}